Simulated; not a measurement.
{"formula": "Tl3Pu2VSe6", "space_group": "C2/m", "property": "magnetic ground state among collinear orders", "method": {"name": "r²SCAN+rVV10", "program": "dft", "known_error": "On compounds of Ce, Yb and the actinides in our tests, it told rightly whether a magnet has a net moment or is an antiferromagnet in 29 of 41, and gave moments to 30 of 43 that have no magnetic order."}, "notes": ["The moments are spins alone, and a site's is that within a sphere whose radius is about 0.4 of its atom's shortest bond.", "A label such as Se1 counts that element's sites, in the structure's order.", "The values with spin–orbit coupling rest on a further run, with no atom moved and the spins started along c. All the others leave it out. A small change in an actinide's spin doesn't show that the coupling matters little.", "The polarisation is averaged over about 0.1 eV.", "A partly filled 5f shell has several states in r²SCAN, and a calculation can end in one that is up to 0.1 eV per atom above the lowest, with another gap and another ranking of the magnetic orders.", "The moments on plutonium are the spins alone, without the orbital moment, which opposes the spin and is usually as large or larger. The real moments on plutonium, and their order, may be quite different, or they may vanish. With five 5f electrons plutonium's real moment is about 1 μB at most, and with six it is zero, so a larger spin here doesn't mean a larger real moment.", "Without a U, r²SCAN+rVV10 can turn an insulating sulfide or selenide with moments into a metal, as r²SCAN did GaV₄S₈ in our tests, though most such metals had no gap in HSE06 either.", "r²SCAN+rVV10 can give a metal moments that are too large, or that the real one lacks, and can choose the wrong order."], "caution": "Some of these results are doubtful; see the notes after them.", "values": {"magnetic_order": "ferromagnetic", "kind_of_order_is_decided_in_this_method": false, "net_moment_μB_per_formula_unit": 12.0, "magnetisation_T": 0.42, "site_moments_μB": {"Pu": 4.68, "V": 2.29, "Se1": -0.08, "Se2": -0.09}, "spin_polarisation_at_fermi_level_percent": 100, "whole_band_gap_of_the_insulating_spin_eV": 1.63, "with_spin_orbit": {"sizes_of_spin_moments_μB": {"Pu": 4.46, "V": 2.32}, "net_spin_moment_μB_per_formula_unit": 11.71}, "without_it_on_the_same_k_points": {"sizes_of_spin_moments_μB": {"Pu": 4.68, "V": 2.29}, "net_spin_moment_μB_per_formula_unit": 12.0}, "list_of_orders": [{"order": "parallel spins", "energy_meV_per_magnetic_atom": 0}, {"order": "spins opposed in none of the Pu–Pu pairs at 4.01 Å, none of the Pu–V pairs at 4.04 Å, none at 4.09 Å and all of the Pu–Pu pairs at 7.98 Å", "energy_meV_per_magnetic_atom": 0.8}, {"order": "spins opposed in none of the Pu–Pu pairs at 4.01 Å, none of the Pu–V pairs at 4.04 Å, half at 4.09 Å and none of the Pu–Pu pairs at 7.98 Å", "energy_meV_per_magnetic_atom": 36}, {"order": "spins opposed in all of the Pu–Pu pairs at 4.01 Å, none of the Pu–V pairs at 4.04 Å, half at 4.09 Å and none of the Pu–Pu pairs at 7.98 Å", "energy_meV_per_magnetic_atom": 37}, {"order": "Pu opposed to V (spins opposed in none of the Pu–Pu pairs at 4.01 Å, all of the Pu–V pairs at 4.04 Å, all at 4.09 Å and none of the Pu–Pu pairs at 7.98 Å)", "energy_meV_per_magnetic_atom": 84}]}, "structure": {"cell": {"a": 7.126, "b": 12.085, "c": 7.979, "beta": 106.49}, "sites": [["Tl", "2a", 0, 0, 0], ["Tl", "4g", 0, 0.3272, 0], ["Pu", "4h", 0, 0.1659, 0.5], ["V", "2d", 0, 0.5, 0.5], ["Se", "4i", 0.2587, 0, 0.7079], ["Se", "8j", 0.222, 0.3433, 0.6983]], "relaxed_in": "r²SCAN+rVV10", "starting_structure": "a calculated one from the Alexandria database"}, "ground_state": {"method": "r²SCAN+rVV10", "program": "dft", "energy_above_hull_meV_per_atom": 28}, "notes_on_the_results": {"notes": ["By their coarse meshes of k-points, the list's energies can be several meV off.", "The magnetic order is undecided, since the lowest states are too close to rank with confidence. One of them has opposed spins and no net moment, and the values are for another.", "This is the lowest state found from 14 collinear starts. The list's distances and energies, per Pu or V atom, are from rougher runs with fewer k-points, on the structure relaxed from parallel spins. With the two compared states relaxed and with the full k-points, the best other state lies 0.7 meV per Pu or V atom higher. The list leaves out further states, from +39 up.", "It is a half-metal, with its gap in the minority spin. r²SCAN puts the filled 5f levels of plutonium too high and the empty ones too low, which can close a gap, and then makes its magnetic order and spin polarisation unreliable.", "Spin–orbit coupling takes the ground state's density of states at the Fermi level from 0.27 to 0.33 per eV per atom."]}}